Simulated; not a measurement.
{"formula": "Pb3Sb2Te2S4", "space_group": "R-3m", "property": "refractive index and optical absorption", "method": {"name": "r²SCAN+rVV10 by independent particles, moved to HSE06's gap, without excitons, local fields, phonons or spin–orbit coupling", "program": "dft", "known_error": "In our test on PbTe, whose gap spin–orbit coupling nearly closes, this method falsely made it a solar cell of 28% efficiency."}, "notes": ["The onsets share the error of HSE06's gap. In our tests on 56 compounds of Tl, Pb or Bi, HSE06 without spin–orbit coupling missed the measured gap by 0.5 eV on average, and was usually too wide.", "Coordinates of k are in the reciprocal axes of the conventional cell.", "The remaining notes are on the crystal's structure and ground state.", "The ground state's two gaps alone don't show whether spin–orbit coupling has inverted the bands.", "Without spin–orbit coupling, the gap in r²SCAN+rVV10 of a compound of Pb, Bi or Po can be far wider than the real one, as it is in PbTe and Bi₂Te₃.", "With spin–orbit coupling a gap in r²SCAN+rVV10 is usually too narrow, unless the bands are inverted, so it needn't be nearer the real one than the gap without."], "caution": "Some of these results are doubtful; see the notes after them.", "structure": {"cell": {"a": 4.18, "c": 60.897}, "sites": [["Pb", "3a", 0, 0, 0], ["Pb", "6c", 0, 0, 0.2766], ["Sb", "6c", 0, 0, 0.4456], ["Te", "6c", 0, 0, 0.1927], ["S", "6c", 0, 0, 0.0848], ["S", "6c", 0, 0, 0.3617]], "relaxed_in": "r²SCAN+rVV10", "starting_structure": "a calculated one, made by putting other elements into a structure from the Materials Project or the Crystallography Open Database and relaxing it with the learned potential PET-OMat"}, "values": {"refractive_index_at_long_wavelengths": 4.22, "electronic_permittivity": 17.8, "refractive_index_at_589_nm": 5.76, "refractive_index_at_589_nm_by_polarisation": {"across c": 5.95, "along c": 5.41}, "birefringence_at_long_wavelengths": 0.189, "birefringence_at_589_nm": 0.545, "abbe_number": null, "onset_of_direct_absorption_at_1_per_μm_eV": 1.15, "onset_above_band_gap_eV": 0.55, "onset_of_direct_absorption_at_10_per_μm_eV": 1.64, "direct_absorption_at_589_nm_per_μm": 28, "efficiency_of_an_ideal_solar_cell_0.5_μm_thick_by_direct_absorption_percent": 14.5}, "ground_state": {"method": "r²SCAN+rVV10", "program": "dft", "energy_above_hull_meV_per_atom": 9, "magnetic_order": "none"}, "notes_on_the_results": {"notes": ["Spin–orbit coupling takes much of HSE06's gap, so this spectrum, which lacks it, may be far from the real one.", "Every transition is moved up by 0.19 eV, which makes the least direct gap 0.61 eV, as in HSE06. That is also its band gap.", "The transition across r²SCAN+rVV10's least direct gap, at the zone-boundary point k = (0, 0, 1.5), is weak: its Kane energy 2|p|²/m is 0.98 eV, as a mean over polarisations (0.00 across c and 2.9 along c). The first transition at that point whose mean Kane energy is 1 eV or more lies 0.84 eV higher.", "Direct absorption that is under 1 per μm, but can still matter in a thick piece, begins at the least direct gap of 0.61 eV.", "Some polarisation reaches 1 per μm at 0.99 eV, and at 1.18 eV all of them do, a spread of 0.19 eV. By axis, it is first reached at 1.18 eV across c and 0.99 eV along c.", "Up to 8 eV, the mean ε₂, smoothed by 0.1 eV, has a peak of 34 at 2.7 eV.", "Light of 589 nm lies above the direct gap, so the index there is the real part of a complex one, which we haven't tested and which can change fast with the wavelength. The mean index rises by 0.1575 from 656 to 486 nm, for an Abbe number of 30.4, which doesn't count, since the crystal absorbs at or near those wavelengths.", "Sunlight (AM1.5G) offers 62.0 mA/cm² above the band gap of 0.61 eV, of which a film 500 nm thick on a mirror, with no reflection at its front, absorbs 47.7. With only the radiative loss of a perfect absorber with that gap, a film's efficiency would be 14.5%.", "Local fields would lower the index and the absorption most for light polarised perpendicular to its layers. In our tests on four layered semiconductors, that index less the one within the layers was 0.2 to 0.6 too high, so a large birefringence may be half the real one, and a small one many times too small or of the wrong sign. If p, d or f levels of Pb, Sb and Te form a band edge, spin–orbit coupling mixes them, which can brighten a weak or forbidden transition, though not one that parity forbids, and can shrink the spread between polarisations.", "Spin–orbit coupling, which is left out, narrows the least direct gap by 0.38 eV, and may move the onsets by as much. A solar cell's efficiency could be far from this one.", "Spin–orbit coupling may invert these bands, which would make this spectrum's edge false."]}, "run_times": {"this_property": ["HSE06 single point with band energies (11 atoms, 49 k-points, bands at 4 k-points): 33 s on 16 vCPUs (Intel Xeon).", "r²SCAN+rVV10 single point with independent-particle optics (11 atoms, 64 k-points, 119 bands, k·p interpolation between the k-points): 48 s on 4 vCPUs (Intel Xeon).", "r²SCAN+rVV10 single point with independent-particle optics (11 atoms, 64 k-points, 1 k-point for the optics, 15 empty bands): 44 s on 4 vCPUs (Intel Xeon).", "Together these used 15 vCPU-minutes."]}}